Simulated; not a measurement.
{"formula": "BaSr3Pd2O4F4", "space_group": "P4mm", "property": "band gap", "method": {"name": "HSE06, without phonons or spin–orbit coupling", "program": "dft", "known_error": "We have no test on such crystals, and in our tests on nine compounds of Pd, Pt or Ir without moments, none an oxide, fluoride or chloride, HSE06 missed the measured gap by 0.3 eV on average, either way."}, "notes": ["The remaining notes are on the crystal's structure and ground state.", "Without a U, r²SCAN can turn an insulating oxide or halide with moments into a metal.", "r²SCAN can give a metal moments that are too large, or that the real one lacks, and can choose the wrong order."], "caution": "Some of these results are doubtful; see the notes after them.", "structure": {"cell": {"a": 4.071, "c": 13.107}, "sites": [["Ba", "1a", 0, 0, 0], ["Sr", "1a", 0, 0, 0.2789], ["Sr", "1b", 0.5, 0.5, 0.4983], ["Sr", "1b", 0.5, 0.5, 0.7647], ["Pd", "1a", 0, 0, 0.6264], ["Pd", "1b", 0.5, 0.5, 0.1349], ["O", "2c", 0.5, 0, 0.1524], ["O", "2c", 0.5, 0, 0.6334], ["F", "2c", 0.5, 0, 0.3903], ["F", "2c", 0.5, 0, 0.8739]], "relaxed_in": "r²SCAN", "starting_structure": "a calculated one from the Alexandria database"}, "values": {"band_gap_eV": 0.36, "gap_type": "indirect", "valence_top_at": "A", "conduction_bottom_at": "Z", "least_direct_gap_eV": 1.85, "least_direct_gap_at": "Γ"}, "ground_state": {"method": "r²SCAN", "program": "dft", "energy_above_hull_meV_per_atom": 63, "band_gap_eV": 0.0, "magnetic_order": "ferromagnetic", "kind_of_order_is_decided_in_this_method": false}, "notes_on_the_results": {"notes": ["HSE06 loses the moments that r²SCAN has, so its result is for a state without any.", "The remaining notes are on the crystal's structure and ground state.", "The magnetic order is undecided, since the lowest states are too close to rank with confidence."]}, "run_times": {"this_property": ["HSE06 single point with band energies, 2 runs (14 atoms, 98 k-points, spin-polarised): 50 s (bands at 4 k-points) and 62 s (bands at 5 k-points) on 16 vCPUs (AMD EPYC).", "PBEsol+U single point (14 atoms, 16 k-points, spin-polarised): 11 s on 4 vCPUs (AMD EPYC).", "HSE06 single point (14 atoms, 98 k-points, spin-polarised): 48 s on 16 vCPUs (AMD EPYC).", "Together these used 43 vCPU-minutes."]}}